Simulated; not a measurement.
{"formula": "K2SO4", "space_group": "Pnma", "property": "the elastic constants, and the bulk, shear and Young's moduli", "method": {"name": "small strains, starting from the crystal as relaxed in r²SCAN", "program": "our DFT code", "run_in": "r²SCAN", "as_run": ["Our DFT code strained the relaxed crystal, in r²SCAN."], "in_general": "The cell is strained slightly along each independent direction, its atoms are relaxed, and the elastic constants are read from the stresses, in the ground state's own method and magnetic order. The moduli are Hill's means for a dense polycrystal at 0 K. They say how a perfect crystal gives at first, and nothing of when it yields or breaks. Our DFT code, VASP or ABINIT gives the forces and stresses, and our own scripts fit the constants to them. Outside our DFT code they also relax the atoms, and they correct VASP's stress for its cutoff."}, "notes": ["Our DFT code strained the relaxed crystal, in r²SCAN."], "values": {"bulk_modulus_in_GPa": 35, "shear_modulus_in_GPa": 19, "Young's_modulus_in_GPa": 47}, "structure": {"cell": {"a": 7.46, "b": 5.739, "c": 10.038}, "sites": [["K", "4c", 0.0116, 0.25, 0.2013], ["K", "4c", 0.3295, 0.25, 0.9103], ["S", "4c", 0.2671, 0.25, 0.5799], ["O", "4c", 0.2015, 0.25, 0.4398], ["O", "4c", 0.4651, 0.25, 0.5835], ["O", "8d", 0.1975, 0.0388, 0.6481]], "relaxed_in": "r²SCAN", "starting_structure": "a measured one from the Crystallography Open Database"}, "notes_on_the_results": {"notes": ["Elastic constants in GPa (atoms relaxed under strains of about 1%, x along a and y in the plane of a and b): C₁₁ = 63.1, C₁₂ = 23.5, C₁₃ = 22.0, C₂₂ = 57.0, C₂₃ = 19.7, C₃₃ = 60.6, C₄₄ = 14.0, C₅₅ = 21.0, C₆₆ = 20.6.", "A polycrystal, by Hill's mean: bulk modulus 34.5 GPa, shear modulus 18.6 GPa, Young's modulus 47.3 GPa, Poisson's ratio 0.27."]}, "run_times": {"this_calculation": ["Our DFT code, r²SCAN relaxation in a fixed cell for the elastic constants, 7 runs (28 atoms, 54 k-points): from 8 s (1 step) to 69 s (5 steps) on 16 vCPUs, summing to 4.7 min."]}}